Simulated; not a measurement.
{"film": "amorphous Ga₂O₃", "defect": "one F in place of an O", "series": "F atoms in place of O in amorphous Ga₂O₃, from site to site", "method": "Plane-wave PAW DFT in our DFT code, at the one k-point (¼, ¼, ¼) and at the film's own fixed lattice. r²SCAN found the structures, with the middle of a smooth cutoff at 330 eV in the searches and then at 540 eV. HSE06, DD-PBE0 and HISS are single points at those structures, at 510 eV. DD-PBE0 has 1/ε∞ = 0.307 of exact exchange, by the film's calculated ε∞, and HISS is a double range-separated hybrid. An even number of electrons was relaxed without spin, and then tested for a lower magnetic state in r²SCAN, but not in the hybrids. \"HSE06, relaxed\" is no single point, but has each structure converged again in HSE06. At each charge DFT relaxed starting structures about the site. Where a first round of those gave a form of the wanted sort, with an even number of electrons, a learned potential proposed more. The lowest form of that sort was taken, which needn't be the lowest in the cell. Where hops were searched, it then settled, step by step, into any lower minimum that it reaches with its charge kept, either over less than 0.2 eV or, if that minimum is no hop away, by a way no higher than its lowest hop. The film wasn't annealed about it. At +1 it's the ion F⁻ at the chosen O's site, or within 2.5 Å of it. At −1, r²SCAN searched for a form that traps two further electrons on metals, of which one lies within 4.2 Å of that site or of the ion. Where there is none, or the level (+1/−1) lies over the conduction edge, it's a shallow donor as far as this search shows, and any such trap is at most metastable. Its starts had the ion at or beside its site, so that form and level are for an ion that has had no time to diffuse away. Parting into a neutral vacancy and a distant ion is often lower, and is estimated apart, where both were calculated. That adds the vacancy's formation energy to that of the added ion that is its cell's lowest in r²SCAN, with no interaction or barrier. Charge 0 wasn't searched, since all three traps of one electron that we tested gave it to the band in a larger cell. A formation energy has the Fermi level at the same method's conduction edge, counts F from ½F₂ and O from ½O₂ at rest, and has Kumagai and Oba's correction for a charge's images. A level (q/q′) is the Fermi level at which those charges' lowest forms tie. Unless they say otherwise, levels are counted from the same method's conduction edge in the perfect cell, with its atoms at rest, so a positive one is in the band. The valence edge is that cell's highest filled level, and a level under it means that the holes would rather be in the band. Two charges' forms may lie at different places, and what is calculated from both then includes the energy of that move. The edges are from a 2×2×2 mesh through Γ. Electrons that spread over more than a quarter of the atoms are the band's, and give no value. Atoms' charges and spins, lengths and harmonic wavenumbers are r²SCAN's, the last with all but the defect's own atoms held. A free energy adds the ideal gases, those atoms' modes and an O₂'s spin states, less the chosen O's three modes for each O of the film that those atoms include or replace, and no other change in the film's vibrations or edges. To see whether the glass itself had relaxed, each of r²SCAN's forms was undone and relaxed, which can miss a gain. A form one hop away wasn't, and may include one. It's the end of a hop that was recorded, and others may end lower. In, Ga and Zn count as bonded to O, F or N within 2.65, 2.35 and 2.5 Å, and to Cl within 0.35 more. Two anions are bonded within 2.1 Å, or 2.3 with Cl. A metal's count of O leaves out an added O₂. Its bond to O is broken or made if it passes that length by 0.15 Å on both sides. Coordinates are in Å from the middle of the defect's anions, or from the O that has most of a lone hole, as are a form's distances to the chosen site and to other forms. The film's change leaves out any atom that is added or taken out, with its bonds.", "film's_making": "The film is modelled by 8 cubic, periodic and stoichiometric cells of 180 atoms, with no surface and no hydrogen of their own. A learned potential cooled each from a melt, at 10 K/ps from 1,900 to 700 K, at no pressure. r²SCAN relaxed the cells to zero pressure, though a cube keeps a shear stress of about 1 GPa, and aged them: it put a vacancy (neutral, and +2) or a proton at each O, or a hydride beside each metal atom, relaxed, undid that and relaxed again, and kept any form that was over 0.04 eV lower with no O–O or metal–metal bond. A wider search can still find lower ones. A sputtered or ALD film isn't made so, and its structure may differ.", "known_errors": "At 30 sites of ten such defects in three compositions, r²SCAN's search was repeated with up to twice the starts and other random shakes. Of their 55 forms, 51 kept their energy within 0.05 eV. The other four differed by 0.3 to 0.5 eV (20 to 35% of r²SCAN's mean gap), two each way, so a search can miss a lower form. The two that fell were among the five traps beside F or Cl, so the level (+1/−1) may well be too high, there by 0.15 eV. In cells four times as large, relaxed again in r²SCAN at the lower cutoff and with no new search, 55 formation energies moved by 0.13 eV, and 39 levels by 0.12 (root mean squares; both about 9% of that gap). Those of charged added O, of two holes and of two trapped electrons moved by up to 0.5. At the same structures, 16 r²SCAN levels differed in VASP by 0.04 eV, and 47 formation energies by 0.08 (root mean squares; 3 and 6% of that gap). From each method's conduction edge, 27 two-electron levels of added O, and of N, F or Cl in an O's place, lay on average 0.60 eV higher in r²SCAN than in the RPA with G₀W₀'s edge, and 0.42 higher in HSE06 (20 and 14% of G₀W₀'s gap). DD-PBE0's and HISS's differed from the RPA's by 2 and 4% of it (root mean squares).", "lab_check": "No energy or level of this defect in an amorphous film was compared with a measurement, so those and their trends with composition are unchecked. In crystals, the enthalpies of making ZnF₂ and GaF₃ from their metals' oxides and F₂, with O₂ given off, were compared with measured ones, at 298 K and with r²SCAN's harmonic modes. HSE06's were 2.5% off (0.05 eV for each F; a root mean square), within our bar of 0.2 eV, r²SCAN's and DD-PBE0's 3%, and HISS's 6%. In crystalline In₂O₃ and ZnO, r²SCAN's search found no form that traps further electrons. That agrees with measured films of In₂O₃ and (Mg,Zn)O, in which F is a shallow donor, though most of their F gives no carrier. HSE06's gap of amorphous InGaZnO₄ is 21% under measured ones, and DD-PBE0's and HISS's are 8 to 9% over.", "cell": {"atoms": "Ga72 O108", "side_Å": 12.96, "film's_density_g/cm³": 5.26}, "site": "cell 8, site 83 (Ga3), an O that was chosen at random, apart from its cell's others", "that_O_in_the_perfect_film": {"its_metals_(and_how_many_O_each_has)": "Ga at 1.82 Å (4 O), Ga at 1.91 Å (5 O), Ga at 1.95 Å (5 O)", "Bader_charge_e": -1.34, "electron's_potential_energy_over_the_mean_at_O_eV": 0.39, "atoms_within_3.5_Å_of_it_xyz": "O 0.00 0.00 0.00; Ga 0.79 0.12 -1.64; Ga 0.74 0.84 1.54; Ga -0.95 -1.48 0.84; O -0.28 -0.62 2.35; O 0.21 -2.75 0.10; O -0.41 2.32 1.49; O 2.12 -1.16 -1.44; O 2.59 0.77 0.88; O -2.71 -0.94 0.41; O -0.48 -0.57 -2.83; O 0.39 1.77 -2.36; Ga 2.03 -2.41 -0.07"}, "cell's_gap_eV": {"r²SCAN": 2.52, "HSE06": 3.67, "DD-PBE0": 4.97, "HISS": 4.71, "HSE06, relaxed": 3.71}, "calculated_static_permittivity_in_the_correction": 11.1, "charges": [{"charge": "+1", "starting_structures": "22", "it_is": "a fluoride ion", "its_anions": [{"atom": "F", "its_metals_(and_how_many_O_each_has)": "Ga at 2.01 Å (4 O), Ga at 2.01 Å (4 O)", "Bader_charge_e": -0.8}], "from_the_chosen_site_Å": 0.3, "film's_change": {"furthest_move": "O by 0.62 Å", "move_over_0.5_Å": "1 O and 1 Ga", "bonds_broken": "1 Ga–O", "bonds_made": "3 Ga–O"}, "atoms_within_3.5_Å_xyz": "F 0.00 0.00 0.00; Ga 0.85 0.08 -1.81; Ga 0.62 0.75 1.76; Ga -1.25 -1.79 1.09; O -0.44 -0.73 2.38; O 2.02 -1.25 -1.21; O 2.42 0.63 1.14; O -0.59 2.15 1.64; O -0.69 -0.59 -2.66; O 0.15 1.75 -2.21; O 0.02 -2.81 0.22; O -2.85 -1.03 0.56; Ga 1.86 -2.47 0.15; O 2.60 1.68 -1.54", "its_own_atoms'_wavenumbers_cm⁻¹": [405, 253, 227], "formation_energy_eV": {"r²SCAN": -0.55, "HSE06": -0.13, "DD-PBE0": 0.47, "HISS": 0.52, "HSE06, relaxed": -0.11}, "of_which_the_images'_correction_in_r²SCAN_eV": 0.1, "to_add_for_a_free_energy_eV": {"against": "1 bar of F₂ and 0.2 bar of O₂", "100 °C": -0.07}}, {"charge": "−1", "starting_structures": "46, of which 22 shared their charge with a band, or had no bond to hold it", "it_is": "a fluoride ion, with two electrons trapped near it", "its_anions": [{"atom": "F", "its_metals_(and_how_many_O_each_has)": "Ga at 1.88 Å (4 O), Ga at 2.21 Å (4 O), Ga at 2.29 Å (3 O)", "Bader_charge_e": -0.82}], "trapped_electrons": {"of_the_highest_filled_level": "Ga with 3 O has 22% (and gains 0.70 e), Ga with 3 O has 18% (and gains 0.52 e)", "closest_of_those_metals": "Ga–Ga at 2.45 Å, against 3.26 in the perfect film"}, "from_the_chosen_site_Å": 2.0, "film's_change": {"furthest_move": "Ga by 0.72 Å", "move_over_0.5_Å": "2 Ga and 2 O", "bonds_broken": "1 Ga–O", "bonds_made": "1 Ga–O"}, "atoms_within_3.5_Å_xyz": "F 0.00 0.00 0.00; Ga -0.21 -0.26 1.85; Ga -0.26 -0.59 -2.11; Ga 1.50 1.65 -0.54; O 0.55 1.07 -2.12; O -1.90 0.57 1.45; O 1.32 -1.43 1.57; O -2.07 -0.27 -1.51; Ga -2.39 1.11 -0.29; O 0.59 -2.20 -1.63; O 2.87 0.28 -0.40; O 0.64 0.97 2.98; Ga 2.98 -0.94 1.00; O -0.86 -1.86 2.58; O -1.75 2.63 -1.03; Ga 1.55 2.32 1.81; Ga 0.30 -2.98 1.45", "its_own_atoms'_wavenumbers_cm⁻¹": [487, 281, 191], "trapped_electrons'_Kohn–Sham_level_from_the_conduction_edge_eV": {"r²SCAN": -1.44, "HSE06": -2.21, "DD-PBE0": -3.37, "HISS": -2.9, "HSE06, relaxed": -2.24}, "formation_energy_eV": {"r²SCAN": 0.67, "HSE06": 0.56, "DD-PBE0": 0.11, "HISS": 0.46, "HSE06, relaxed": 0.54}, "of_which_the_images'_correction_in_r²SCAN_eV": 0.1, "to_add_for_a_free_energy_eV": {"against": "1 bar of F₂ and 0.2 bar of O₂", "100 °C": -0.07}}], "between_the_charges'_forms_in_r²SCAN_Å": {"+1 and −1": 2.1}, "levels_from_the_conduction_edge_eV": {"(+1/−1)": {"r²SCAN": 0.61, "HSE06": 0.34, "DD-PBE0": -0.18, "HISS": -0.03, "HSE06, relaxed": 0.32}}, "stablest_of_these_charges_at_the_conduction_edge,_before_any_hop": {"r²SCAN": "+1", "HSE06": "+1", "DD-PBE0": "−1", "HISS": "−1", "HSE06, relaxed": "+1"}, "those_methods_agree_on_it": false, "formation_energy_of_this_site's_bare_vacancy,_before_any_settling_elsewhere,_by_charge_eV": {"+2": {"r²SCAN": 4.37, "HSE06": 4.87, "DD-PBE0": 6.14, "HISS": 6.31, "HSE06, relaxed": 4.91}, "0": {"r²SCAN": 4.02, "HSE06": 3.89, "DD-PBE0": 4.05, "HISS": 4.36, "HSE06, relaxed": 3.89}}, "energy_of_filling_it_from_½F₂,_with_electrons_at_the_conduction_edge_eV": {"from charge 0 to +1": {"r²SCAN": -4.57, "HSE06": -4.03, "DD-PBE0": -3.58, "HISS": -3.85, "HSE06, relaxed": -4.0}, "from charge +2 to +1": {"r²SCAN": -4.91, "HSE06": -5.0, "DD-PBE0": -5.66, "HISS": -5.79, "HSE06, relaxed": -5.02}}, "if_it_parts_into_that_vacancy_and_a_distant_ion": {"added_ions_compared_in_this_cell": 2, "formation_energy_of_the_lowest_at_−1_eV": {"r²SCAN": -3.6, "HSE06": -3.62, "DD-PBE0": -4.24, "HISS": -4.25, "HSE06, relaxed": -3.64}, "its_sum_with_the_neutral_vacancy's_eV": {"r²SCAN": 0.42, "HSE06": 0.28, "DD-PBE0": -0.19, "HISS": 0.11, "HSE06, relaxed": 0.25}, "that_sum_over_the_searched_form_at_−1_eV": {"r²SCAN": -0.26, "HSE06": -0.28, "DD-PBE0": -0.3, "HISS": -0.35, "HSE06, relaxed": -0.29}, "level_(+1/−1)_with_that_sum,_from_the_conduction_edge_eV": {"r²SCAN": 0.48, "HSE06": 0.21, "DD-PBE0": -0.33, "HISS": -0.2, "HSE06, relaxed": 0.18}}, "repeats": [{"method": "r²SCAN in VASP 6.6.1, with its usual PAW potentials (In_d, Ga_d, Zn, O and F), at 600 eV and at the same k-point and structures. Where a filled level lies within 0.5 eV of the conduction edge, the lower of a singlet and a triplet is taken. A charged cell's PBEsol start warns of BRMIX, as it begins from neutral atoms. The gases, the alignment, the gap and the edge are VASP's own, the last two from a run at Γ alone.", "cell's_gap_eV": 2.48, "formation_energy_by_charge_eV": {"+1": -0.66, "−1": 0.58}, "level_(+1/−1)_from_the_conduction_edge_eV": 0.62}], "notes": ["At charge −1 the ion lies 2.0 Å from its site, so that form may be better seen as an added ion near a neutral vacancy.", "In r²SCAN, HSE06 and relaxed HSE06 it's a shallow donor here, unless the ion can leave its site behind, and this form at −1 is at most metastable."], "note_on_the_runs": "A run of rough relaxations has up to four, with the time of all and the steps of the longest.", "run_times": ["rough r²SCAN relaxations of a search, in our DFT code, 29 runs (180 atoms): 147 to 3,078 s each on 4 vCPUs (AMD EPYC, Intel Xeon).", "relaxations with a learned potential, and not DFT (180 atoms): 6 s on one shared H100.", "r²SCAN relaxation and single point, in our DFT code, 5 runs (180 atoms): 269 to 670 s each on 8 vCPUs (AMD EPYC, Intel Xeon).", "single points in HSE06, DD-PBE0, HISS, with the search for lower states, in our DFT code, 2 runs (180 atoms): 48 to 50 s each on one H100.", "HSE06 relaxation and single point, in our DFT code, 2 runs (180 atoms): 26 s each on one H100.", "r²SCAN force constants by finite differences, in our DFT code, 3 runs (180 atoms): 299 to 390 s each on 8 vCPUs (AMD EPYC, Intel Xeon).", "the molecule F₂ in each method, with its modes, in our DFT code (2 atoms): 117 s on 8 vCPUs (AMD EPYC).", "the molecule O₂ in each method, in our DFT code (2 atoms): 46 s on one H200.", "rough r²SCAN relaxations of a search, in our DFT code (180 atoms): 46 s on 8 vCPUs (AMD EPYC).", "single points in HSE06, DD-PBE0, HISS, with the search for lower states, in our DFT code (180 atoms): 50 s on one H200.", "HSE06 relaxation and single point, in our DFT code (180 atoms): 30 s on one H200.", "single points in r²SCAN, HSE06, DD-PBE0, HISS, with the search for lower states, in our DFT code (180 atoms): 123 s on one H200.", "single points in HSE06, with the search for lower states, in our DFT code (180 atoms): 40 s on one H200."]}